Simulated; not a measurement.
{"material": "amorphous Ge₁₉Se₅₅Te₂₆", "nominal_atomic_percent": {"Ge": 19.0, "Se": 55.0, "Te": 26.0}, "how_its_cells_were_made": "A learned potential (a NEP) cooled 6 melts of about 100 atoms (starting temperature 1200 K) at 0.7 K/ps, under 0.3 GPa, and another, PET-MAD, annealed them. VASP, in r²SCAN+rVV10 without spin, then relaxed each glass's atoms and volume at 0 K. The melts were cooled under a load, which was chosen to bring six trial glasses near their measured densities. So fast a quench leaves more disorder than a real glass has, and the composition may really crystallise or unmix.", "cell": "Number 2 of 6. One cell's values scatter about the glass's.", "atoms_in_the_cell": {"Ge": 19, "Se": 55, "Te": 26}, "structure": {"method": "A learned potential's quench, last relaxed in r²SCAN+rVV10 by our DFT code.", "cubic_cell_side_angstrom": 14.804, "positions_angstrom": {"Ge": [[3.77, 8.59, 3.38], [1.86, 10.27, 5.97], [0.01, 3.37, 14.12], [13.06, 0.5, 0.63], [11.33, 14.14, 9.13], [0.1, 5.7, 8.74], [12.94, 3.88, 9.94], [13.71, 3.0, 6.52], [6.15, 11.09, 2.25], [13.11, 0.99, 11.9], [9.92, 9.22, 13.22], [5.86, 12.74, 11.79], [2.58, 5.92, 14.55], [2.98, 4.19, 4.03], [7.94, 13.11, 4.49], [12.86, 10.15, 13.31], [8.7, 13.26, 10.65], [13.17, 9.72, 6.59], [2.38, 1.76, 5.87]], "Se": [[13.49, 12.03, 5.97], [0.19, 8.61, 5.57], [1.12, 6.54, 12.79], [12.99, 9.35, 8.94], [2.69, 10.67, 3.75], [13.12, 2.6, 4.3], [14.5, 5.21, 6.44], [9.58, 0.59, 10.08], [4.62, 6.59, 13.84], [11.91, 2.82, 8.06], [0.52, 1.53, 12.65], [13.98, 11.43, 11.63], [2.17, 3.63, 0.32], [0.41, 1.24, 7.06], [8.72, 6.57, 9.1], [1.73, 7.37, 8.73], [13.96, 5.46, 13.42], [8.32, 9.67, 11.47], [4.6, 7.64, 5.37], [8.42, 11.01, 1.67], [0.81, 12.15, 6.99], [3.09, 14.25, 8.47], [3.85, 9.96, 7.31], [11.88, 8.23, 12.31], [4.7, 5.05, 2.67], [3.45, 3.85, 6.34], [11.11, 8.72, 6.07], [10.66, 12.03, 10.07], [12.97, 2.88, 0.75], [9.92, 11.95, 5.17], [5.23, 9.0, 1.57], [5.95, 11.77, 4.53], [6.55, 3.67, 3.33], [4.12, 14.41, 11.95], [4.91, 12.65, 0.89], [4.84, 5.16, 9.52], [11.7, 14.34, 2.33], [14.23, 9.49, 0.34], [11.28, 14.37, 6.72], [2.23, 1.98, 3.51], [7.38, 14.6, 6.27], [3.78, 14.68, 6.28], [7.9, 13.35, 12.89], [6.7, 12.49, 9.6], [13.56, 14.69, 9.86], [7.07, 4.41, 5.54], [0.52, 12.57, 13.37], [9.07, 8.13, 0.34], [12.74, 6.21, 9.64], [0.51, 3.7, 9.96], [10.9, 11.24, 14.09], [1.1, 5.68, 3.8], [11.79, 2.97, 11.79], [7.19, 5.75, 0.0], [12.02, 14.42, 13.47]], "Te": [[9.8, 5.56, 0.0], [8.25, 3.47, 11.11], [12.92, 12.08, 1.94], [6.06, 7.34, 9.88], [9.43, 9.04, 9.25], [5.58, 3.88, 11.65], [11.32, 4.44, 3.92], [9.59, 2.38, 3.03], [1.81, 7.31, 1.99], [0.32, 13.21, 3.14], [9.47, 5.85, 11.68], [0.83, 14.67, 0.85], [5.48, 0.06, 2.1], [8.8, 6.21, 5.19], [4.96, 10.59, 13.04], [3.74, 8.95, 11.08], [1.67, 10.58, 14.36], [9.78, 9.78, 3.78], [4.55, 1.15, 10.01], [3.46, 11.35, 9.43], [9.2, 2.44, 0.17], [9.43, 1.27, 6.32], [7.12, 8.54, 4.88], [8.17, 14.44, 2.19], [0.45, 9.2, 10.15], [6.56, 3.19, 0.1]]}}, "density": {"method": "The volume that VASP's r²SCAN+rVV10 gave after the learned potential's quench.", "known_error": "It was about 4% under the measured density in 32 chalcogenide glasses and films.", "g_per_cm3": 4.63}, "thermal_conductivity": {"method": "Calculated by the harmonic theory of Allen and Feldman, in r²SCAN+rVV10 without spin, by our plane-wave PAW DFT code. That relaxed the cell's atoms again at its volume, to 0.003 eV/Å, and found its force constants by perturbation theory, at 300 eV and Γ. They were interpolated to 4×4×4 wavevectors, with the long-ranged forces of the Born charges. A mode's diffusivity sums its couplings to the others by the heat flux, and we gave that sum's delta function a Gaussian's standard deviation of 0.34 meV, which is four spacings of the lower half of the modes. The modes have Bose–Einstein statistics, and the structure is frozen at every temperature. Anharmonicity, the long free paths of sound waves, any electrons' heat and a film's interfaces are left out.", "known_error": "It usually reads low, and it failed its check on changes. For about 35 chalcogenide glasses and films at room temperature, it gave a median of about 0.75 of the measured value, and 0.6 to 1.15 for eight in ten. Most bulk selenides read about 0.7, as did Ge₂Sb₂Te₅, the best-measured film, while one laboratory's films and two Te-rich glasses mostly read high. It followed the changes among bulk Ge–Ga–Se glasses, but among like tellurides it did worse than assuming none. Other temperatures are unchecked, and many such glasses soften or crystallise below 600 K.", "at_300_k_w_per_m_k": 0.127, "along_x_y_and_z_at_300_k_w_per_m_k": [0.13, 0.143, 0.109], "by_temperature_w_per_m_k": {"100 K": 0.117, "150 K": 0.123, "200 K": 0.125, "250 K": 0.126, "300 K": 0.127, "400 K": 0.128, "500 K": 0.128, "600 K": 0.128}}, "dielectric_response": {"method": "Perturbation theory in r²SCAN+rVV10 by our DFT code, on one shifted k-point, with the ions' part from the harmonic modes at Γ. One soft mode can dominate that part in a cell.", "known_error": "These weren't checked against measurements, and defect levels in a quenched cell's gap can inflate them. In 99 chalcogenide cells the electronic constant was a median 6% above that of a method in VASP, and the static one 9%. In this cell, the program warned that the k-points may be too few for this response.", "electronic_dielectric_constant": 9.32, "static_dielectric_constant": 17.3, "mean_born_charges_e": {"Ge": 2.57, "Se": -1.13, "Te": 0.51}}, "run_times": ["r²SCAN+rVV10 relaxation, perturbation theory with a field and Allen–Feldman sums in our DFT code (100 atoms): 1,123 s on 16 vCPUs (AMD EPYC)."]}